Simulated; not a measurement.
{"formula": "TaNb2Au", "space_group": "P4mm", "property": "plasma frequency and Fermi velocity", "method": {"name": "r²SCAN", "program": "The DFT code and BoltzTraP2 26.3.1", "known_error": "In our tests on 28 metals, its plasma frequencies missed the measured ones by 13% in the median and were mostly too high, most of all in the magnets Fe and FeSn, at 1.7 and 2.6 times the measured."}, "notes": ["BoltzTraP2 interpolated the bands from 256 irreducible k-points. The sums over the Fermi surface are at 300 K, without spin–orbit coupling. The plasma frequency is Drude's, unscreened. All electrons are taken to have one mean free path λ, which isn't calculated. Correlations that make electrons heavier are left out."], "values": {"plasma_frequency_eV": 4.96, "rms_fermi_velocity_1e5_m_per_s": 4.54, "resistivity_times_mean_free_path_1e-16_ohm_m2": 9.57, "lowest_plasma_frequency_eV": 4.83, "highest_plasma_frequency_eV": 5.22, "resistivity_times_mean_free_path_along_best_axis_1e-16_ohm_m2": 9.07, "resistivity_times_mean_free_path_along_worst_axis_1e-16_ohm_m2": 9.84}, "structure": {"cell": {"a": 3.376, "c": 6.242}, "sites": [["Ta", "1a", 0, 0, 0], ["Nb", "1a", 0, 0, 0.478], ["Nb", "1b", 0.5, 0.5, 0.2399], ["Au", "1b", 0.5, 0.5, 0.7416]], "relaxed_in": "r²SCAN", "starting_structure": "a calculated one from the Alexandria database"}, "ground_state": {"method": "r²SCAN", "program": "dft", "energy_above_hull_meV_per_atom": 62, "magnetic_order": "none"}, "notes_on_the_results": {"notes": ["The plasma frequency is 4.83 eV in the ab plane and 5.22 along c, with a root mean square of 4.96. On their own k-mesh, these sums have 0.81 states per eV and atom at the Fermi level.", "The resistivity times λ is 9.84 × 10⁻¹⁶ Ω m² in the ab plane and 9.07 along c, with a harmonic mean of 9.57."]}, "run_times": {"this_property": ["r²SCAN single point with band energies, 3 runs (4 atoms, 640 k-points): from 10 s (bands at 108 k-points) to 33 s (bands at 320 k-points) on 4 vCPUs (Intel Xeon), summing to 55 s.", "BoltzTraP2, band interpolation and Boltzmann transport, 2 runs (4 atoms, 5 bands): 5 s (108 irreducible k-points) and 6 s (256 irreducible k-points) on 4 vCPUs (AMD EPYC).", "Together these used 4.4 vCPU-minutes."]}}